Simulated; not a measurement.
{"formula": "Pd7Pt2", "space_group": "P-31m", "property": "magnetocrystalline anisotropy and orbital moments", "method": {"name": "r²SCAN with spin–orbit coupling, in the projected form, by second variation, summed by tetrahedra, without the spins' canting", "program": "dft", "known_error": "On 20 ferromagnetic metals in our tests, given their measured structures and orders, it had the measured easy direction for 16 and the anisotropy constant within a factor of two for 10, but another order can reverse its sign. r²SCAN has no unique form for spins that can tilt. On 60 random magnets with small cells, in the DFT code but with smearing, older PAW data and coarser k-meshes, the spin–orbit part in its multicollinear form, which we trust less, differed from the projected form's by a median of 21%, and had the other sign for 6."}, "notes": ["The anisotropy field is 2K/M, the magnetic hardness is √(K/μ₀M²), and the bound on the energy product is for a coercivity as large as that field.", "With so heavy an element, second variation can be a third off a self-consistent result.", "The anisotropy is for 0 K, and includes the dipolar energy. We haven't tested the orbital moments against measurements.", "An element's sites are numbered as they come in the structure.", "The remaining notes are on the crystal's structure and ground state.", "The magnetic orders were compared without spin–orbit coupling, which is strong on Pt, and can change which is lowest."], "caution": "The crystal's structure or ground state is in some doubt; see the notes after the results.", "structure": {"cell": {"a": 4.792, "c": 6.803}, "sites": [["Pd", "1a", 0, 0, 0], ["Pd", "6k", 0.3338, 0, 0.3342], ["Pt", "2c", "1/3", "2/3", 0]], "relaxed_in": "r²SCAN", "starting_structure": "a calculated one from the Alexandria database"}, "values": {"anisotropy_constant_MJ_per_m3": 1.64, "anisotropy_energy_meV_per_magnetic_atom": 0.15, "easy_axis": "c", "direction_is_clear_of_the_k_point_error": true, "anisotropy_field_T": 12, "magnetic_hardness_parameter": 4.27, "bound_on_the_energy_product_kJ_per_m3": 23, "spin_magnetisation_T": 0.34, "orbital_moments_μB": {"spins along c": {"Pd1": -0.024, "Pd2": 0.046, "Pt": 0.165}, "spins along [1 −1 0]": {"Pd1": 0.019, "Pd2": 0.032, "Pt": 0.187}}}, "ground_state": {"method": "r²SCAN", "program": "dft", "energy_above_hull_meV_per_atom": 7, "magnetic_order": "ferromagnetic"}, "notes_on_the_results": {"notes": ["Spin–orbit coupling is added to the collinear state by second variation. In r²SCAN the spin moments within atomic spheres are Pd1 0.38, Pd2 0.45, Pt 0.50 μB. The magnetic atoms are taken to be those of Pd1, Pd2 and Pt.", "The easy axis is c. Spins at right angles to it, along [1 −1 0], cost 0.154 meV per magnetic atom more, so K = 1.64 MJ/m³, to within about 0.15 from the k-points and how they are summed.", "In meV per magnetic atom, the energy along [1 −1 0] less that along c is made of +0.167 from spin–orbit coupling in second variation with smearing, −0.013 from removing the smearing and +0.000 from the dipolar fields between the atoms (without a sample's shape). Half the change in each element's spin–orbit energy is Pd +0.005, Pt +0.145. That splits what two elements cause together equally between them, and would add up to the first part if second order were exact.", "Orbital moments are means over a site's atoms, projected on orthogonalised (Löwdin) atomic orbitals, in second variation, and positive where parallel to the atom's spin.", "The dipolar part is summed over the spin density of the run without spin–orbit coupling. It leaves out each atom's field on itself, taking an atom to be all the points that lie nearest to it.", "In its projected form, r²SCAN sees the spin density only along the direction that is being tested, so a tilt of the spins away from that direction has no exchange field. Symmetry lets the spins cant when they lie along some of these directions. The projected form leaves out the energy of that canting, which can exceed the whole anisotropy, and reverse its sign.", "The finest k-mesh has 10,368 points. The directions' energies are summed on it by tetrahedra, which have no smearing but converge more slowly with the k-mesh. The density, the spin and orbital moments and the elements' shares have a Gaussian smearing of 0.1 eV. The PAW data and the cutoff, of 627 eV, are the defaults of the DFT code.", "The remaining notes are on the crystal's structure and ground state.", "DFT often gives a metal weak moments that the real one lacks, so this one's may not be real.", "Spin–orbit coupling takes the ground state's largest spin moment from 0.42 to 0.24 μB."]}, "run_times": {"this_property": ["r²SCAN single point (9 atoms, 384 k-points, spin-polarised): 43 s on 4 vCPUs (Intel Xeon).", "NumPy and SciPy, dipolar sum over the spin density: 8 s on 4 vCPUs (Intel Xeon).", "r²SCAN single point with force-theorem magnetic anisotropy, continued from the converged state, 2 runs (9 atoms, 384 k-points, spin-polarised): 6.2 min (3,072-point k-mesh for the non-self-consistent bands) and 13 min (10,368-point k-mesh for the non-self-consistent bands) on 4 vCPUs (Intel Xeon).", "Together these used 79 vCPU-minutes."]}}